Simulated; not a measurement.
{"formula": "Mg2Fe3O8", "space_group": "C2/m", "property": "magnetocrystalline anisotropy and orbital moments", "method": {"name": "r²SCAN with spin–orbit coupling, by second variation with a local stand-in for r²SCAN's exchange–correlation kernel in the spins' response", "program": "dft", "known_error": "On 20 ferromagnetic metals in our tests, given their measured structures and orders, it had the measured easy direction for 15 and the anisotropy constant within a factor of two for 10, but another order can reverse its sign."}, "notes": ["The finest k-mesh has 2,688 points, with 84 empty bands and a smearing of 0.1 eV.", "In the calculated order, spins are parallel out to 2.75 Å, and opposed in all of the Fe1–Fe2 pairs at 2.90 Å and in none of the Fe2–Fe2 pairs at 3.03 Å. An element's sites are numbered as they come in the structure. The real crystal's pattern can be another.", "The remaining notes are on the crystal's structure and ground state.", "r²SCAN+U can choose the wrong magnetic order, or give one to a crystal that really has none."], "caution": "The crystal's structure or ground state is in some doubt; see the notes after the results.", "structure": {"cell": {"a": 10.253, "b": 5.78, "c": 4.937, "beta": 111.61}, "sites": [["Mg", "4i", 0.2767, 0, 0.8491], ["Fe", "2a", 0, 0, 0], ["Fe", "4h", 0, 0.262, 0.5], ["O", "4i", 0.11, 0, 0.4295], ["O", "4i", 0.3927, 0, 0.5755], ["O", "8j", 0.1146, 0.2342, 0.8853]], "relaxed_in": "r²SCAN+U (U = 2.5 eV on Fe)", "starting_structure": "a calculated one from the Alexandria database"}, "values": {"anisotropy_constant_MJ_per_m3": null}, "ground_state": {"method": "r²SCAN+U", "program": "dft", "energy_above_hull_meV_per_atom": 155, "magnetic_order": "ferrimagnetic"}, "notes_on_the_results": {"notes": ["None of the figures below is given as a value, since it is an oxide or a halide that comes out as a metal, which is often false and then spoils the anisotropy.", "Spin–orbit coupling is added to the collinear state by second variation. In r²SCAN the spin moments within atomic spheres are Fe1 3.84, Fe2 −1.99, O1 0.18, O2 −0.07 μB. This calculation leaves out the U, so its moments and gap differ from the ground state's.", "The easiest direction comes out as b. Spins along [3 0 −1] cost 0.193 meV per magnetic atom more, and along [0.24 0 1], the hardest, 0.490. The barrier between the first two is K = 0.68 MJ/m³, to within about 0.04 from the k-points and their smearing.", "Orbital moments within atomic spheres, in second variation, with the spins along b and then along [3 0 −1], and positive where parallel to the atom's spin: Fe1 0.011 and 0.011; Fe2 0.021 and 0.010; O2 0.005 and 0.002 μB.", "The remaining notes are on the crystal's structure and ground state.", "Learned potentials relaxed some other structures of this formula and put them higher, and DFT didn't calculate them, so one may still be lower.", "The crystal comes out as a metal with its U, which suits insulators: a U favours moments, and an order of charges or orbitals that would open a gap can be missed."]}, "run_times": {"this_property": ["r²SCAN single point with force-theorem magnetic anisotropy, 2 runs (13 atoms, 336 k-points, spin-polarised): 37 s and 4.1 min (2,688-point k-mesh for the non-self-consistent bands) on 16 vCPUs (Intel Xeon).", "pymatgen, Ewald sums of magnetic dipoles: 1 s on 4 vCPUs (AMD EPYC).", "Together these used 76 vCPU-minutes."]}}